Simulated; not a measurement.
{"formula": "Ag2MgSiSe3S", "space_group": "Cm", "property": "point defect", "of": {"defect": "Si vacancy"}, "method": {"name": "r²SCAN supercell at one k-point, searched from several starting structures in PBEsol, corrected for its size, and set against HSE06's band edges", "program": "VASP 6.6.1, with our DFT code for the band edges and the permittivity, and pydefect 0.10.1 for the correction", "known_error": "This sort of defect wasn't checked systematically, but donors' levels deeper than 0.1 eV were 0.4 eV from measured ones on average, and anion vacancies' 0.6 eV; formation energies were 0.5 eV off for Schottky and Frenkel pairs, nearly all in halides, and a like calculation of neutral oxygen vacancies was 0.8 eV off."}, "notes": ["Charges from +4 to −4 were calculated, in a supercell of 48 atoms whose images lie 10.8 Å apart. There, at one mean-value k-point, away from Γ, VASP relaxed 64 defect structures with PBEsol, and then, with r²SCAN, the best at each charge that the defect held. A relaxation stops, often at its first step in the second functional, once it is predicted to gain under 4 meV more in the first or 8 meV in the second, and that gain is counted. One that runs out of steps may have up to 50 meV left. The size correction (after Kumagai and Oba) uses a static permittivity of 8.3 to 8.6 by axis.", "The remaining notes are on the crystal's structure and ground state.", "r²SCAN puts Cu's and Ag's filled d levels too high, so such a compound's gap is typically 0.6 to 1.1 eV too narrow, and can close."], "caution": "Some of these results are doubtful; see the notes after them.", "values": {"stable_charges": null, "transition_levels": null, "formation_energy_with_fermi_level_at_valence_band_top_eV": null, "formation_energy_with_fermi_level_in_mid_gap_eV": null}, "structure": {"cell": {"a": 7.998, "b": 8.095, "c": 7.183, "beta": 123.52}, "sites": [["Ag", "4b", 0, 0.2327, 0], ["Mg", "2a", 0.4898, 0, 0.482], ["Si", "2a", 1.0006, 0, 0.4858], ["Se", "2a", 0.6573, 0, 0.2548], ["Se", "4b", 0.1082, 0.2273, 0.7121], ["S", "2a", 0.1167, 0, 0.2787]], "relaxed_in": "r²SCAN", "starting_structure": "a calculated one from the Open Quantum Materials Database"}, "ground_state": {"method": "r²SCAN", "program": "our DFT code", "energy_above_hull_meV_per_atom": 54, "magnetic_order": "none"}, "notes_on_the_results": {"notes": ["The band edges are HSE06's, by our DFT code, 1.9 eV apart. Aligned by the mean electrostatic potential, HSE06's valence-band top lies 0.41 eV below r²SCAN's, and its conduction-band bottom 0.16 eV above r²SCAN's, whose gap is 1.34 eV with the supercell's settings. Unless it is said below, a deep level stays put while those edges move, so its depth changes by that edge's shift.", "The defect's levels aren't settled, since at a charge of 0 and −2 the whole cell rearranged. Started from the same rearrangement, the perfect supercell gains nothing that matters in PBEsol, so the rearrangement is the defect's own, and reaches too far for this cell.", "The study goes on without counting those runs of the defect, so none of the numbers below is settled. As the Fermi level rises through the gap, the defect's charge goes from +2 to +1, then 0, then −1, then −2, then −3. (+2/+1) lies 0.39 eV above the valence-band top and 1.51 eV below the conduction-band bottom. (+1/0) lies 0.70 eV above the valence-band top and 1.21 eV below the conduction-band bottom. (0/−1) lies 1.18 eV above the valence-band top and 0.73 eV below the conduction-band bottom. (−1/−2) lies 1.23 eV above the valence-band top and 0.67 eV below the conduction-band bottom. (−2/−3) lies 1.69 eV above the valence-band top and 0.21 eV below the conduction-band bottom.", "At a charge of −3, with one unpaired electron and 48% of the atoms' spin on three Se and one S, its nearest S (at first 2.15 Å away) moves about 0.05 Å outwards, and its 3 nearest Se (at first 2.29 Å away) move by up to 0.2 Å inwards. At a charge of −2, with two unpaired electrons and 47% of the atoms' spin on three Se and one S, its nearest S (at first 2.15 Å away) moves about 0.05 Å inwards, and its 3 nearest Se (at first 2.29 Å away) move about 0.15 Å inwards. At a charge of −1, with three unpaired electrons and 48% of the atoms' spin on three Se and one S, its nearest S (at first 2.15 Å away) moves about 0.05 Å inwards, and its 3 nearest Se (at first 2.29 Å away) move by up to 0.3 Å inwards. At a charge of 0, one Se atom nearby moves 1.7 Å towards the site, and then has 2 Se at 2.38 to 2.42 Å and 1 Ag at 2.63 Å. At a charge of +1, with one unpaired electron and 67% of the atoms' spin on three Se, one Se atom nearby moves 2.4 Å, into the empty site, and then has 1 S at 2.33 Å and 2 Se at 2.52 to 2.55 Å.", "Formation energy, not settled: 2.70 eV with the Fermi level in mid-gap (1.61 eV at the valence-band top and 1.08 eV at the conduction-band bottom), under the conditions of growth that favour the defect most, with a chemical potential, counted from the element at 0 K, of −1.58 eV for Si, in equilibrium with elemental Se and solid SiSe₂ (structure by analogy). Under the conditions that favour it least, it costs 1.08 eV more. These energies put the crystal 54 meV per atom above its competing phases of other formulas, so it is taken as level with them, which narrows the chemical potentials' range or fixes them.", "At a charge of +1 the defect can capture an electron from the conduction-band bottom, which frees 1.21 eV. Its luminescence isn't settled, since its levels aren't, so these numbers are only for information. The atoms then move, by 25.2 amu^½ Å in mass-weighted distance, and give 0.73 eV to phonons, so the emission peaks at 0.48 eV. Of that relaxation, 0.09 eV is the correction for the cell's size, mostly for the ions' polarisation beyond it. The motion and its forces are only those within the cell. By the forces that set off that motion, the phonons' mean energy is 16 meV, and so the Huang–Rhys factor is 46. That makes the band 0.25 eV wide at half its height in the cold, and 0.46 eV at 300 K. The two states' parabolas cross 0.08 eV up, which is the classical barrier to capture without light. Any error in HSE06's gap passes into these energies.", "At a charge of +3, +2, 0 and −2 at least one starting structure didn't settle, or rearranged the whole cell, and is left out. At a charge of −2 or above, the vacancy's holes can bond the anions around it in many ways. So further starting structures brought those anions together, or moved one towards the empty site. The most promising new structures, if any, were also relaxed in r²SCAN, and count where it finds them clearly lower. A still lower one isn't ruled out. The spin isn't settled, since with one unpaired electron the charge of −1 lies only about 0.07 eV higher than with three. That near the conduction-band bottom, and at so high a charge, (−2/−3) may not lie in the gap at all, given the error of the correction for the cell's size.", "These further numbers aren't settled. States at a charge of 0 and −2 aren't counted, since the whole cell rearranged. If they are counted, then by r²SCAN's own states, at +4, +3, +2, +1, 0, −1, −2, −3 and −4, (+1/0) lies 0.61 eV above the valence-band top, and (0/−2) lies 0.91 eV above the valence-band top. The formation energy in mid-gap is then 2.54 eV, under the conditions of growth that favour the defect most.", "Each charge's spin was chosen at a k-point that splits degenerate levels, and in PBEsol unless another came close there, so a higher one may be the true one. At a charge of +1 it has in effect become Se on Si's site beside a vacancy of Se. No barrier to that change was calculated, so a plain vacancy may persist, with other levels. Only the nearest neighbours are listed, so longer bonds may be left out."]}, "run_times": {"this_property": ["Our DFT code, r²SCAN single point (8 atoms, 60 k-points): 12 s on 4 vCPUs (AMD EPYC).", "Our DFT code, HSE06 single point with band energies (8 atoms, 75 k-points, bands at 1 k-point): 1.7 min on 16 vCPUs (AMD EPYC).", "Our DFT code, r²SCAN single point with band energies (8 atoms, 100 k-points, bands at 4 k-points): 18 s on 4 vCPUs (AMD EPYC).", "Our DFT code, r²SCAN DFPT Γ-point phonons, permittivity and Born charges with their ground state (8 atoms, 128 k-points, further k-points of its own for the field's response): 88 s on 16 vCPUs (AMD EPYC).", "pydefect, finite-size charge corrections, 68 runs: 2 to 4 s each on 4 vCPUs, summing to 3.2 min.", "Its runs, timed or not, include those on the perfect crystal, and any on an element, but not those behind its hull of competing phases."]}}